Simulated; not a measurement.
{"material": "amorphous SiO₂/largely crystalline HfO₂ with an oxide layer of 50% Mo and 50% Yb", "family": "dipole layers between amorphous silica and largely crystalline hafnia", "design": {"dopant": "Yb", "codopant": "Mo", "share": 50}, "added_cations_1e14_per_cm2": {"Mo": 3.63, "Yb": 3.63}, "method": "Learned potentials made this structure. NEP89 quenched the two films, and PET-MAD relaxed them, and then, with every mass set to 25 u, melted the middle of the stack at 5000 K, held it at 3200 K for 4.5 ps, cooled it to 1400 K in 9 ps and then to 100 K, and relaxed it. r²SCAN in VASP at 420 eV (PAW, Γ point, dipole correction) then relaxed it for up to 12 steps, towards 0.12 eV/Å. Atoms tagged 0 stayed where the potentials put them, and those tagged 2 moved as one body. A threshold shift is the vacuum step of a blank, which is the same stack with a layer of HfO₂, less this stack's. The learned potential is poor for open 4f shells, so it melted Lu in place of Yb, and only the DFT relaxation tells the two apart. There Yb is trivalent, with its 4f electrons held in the core, so their levels are left out of the gap. Our DFT code has no PAW file of Eu, Gd or Yb with 4f in the core, so VASP calculated these cells. The undoped ones are our DFT code's.", "check_against_measurements": "This method missed its check: for six elements, differences between mean shifts were 0.32 V off, where 0.25 was allowed and predicting no change gives 0.44. That supports a large change's direction, and not its size. The other quantities are unchecked. No measured shift was compared for Mo. No measured shift was compared for Yb.", "limits": "There is no silicon channel, gate metal or fixed charge, and the layer was put at the interface by hand. The potentials have no explicit long-range electrostatics. PET-MAD's energies favour large dipoles more than r²SCAN's do, so it probably exaggerates differences between layers. The slab's free faces can set its gap. The melt's height is fixed by an assumed volume for each oxide, which the added thickness mostly repeats.", "note": "This is one small glass. Its step scatters from glass to glass by 0.6 to 1.2 V, depending on the layer, so only the mean of many is a prediction. A state's shares are of its weight inside VASP's PAW spheres, and another division would give other shares.", "zero_of_the_shifts": "The blank only adds HfO₂ to HfO₂, which should shift nothing, yet its vacuum step lies 0.26 ± 0.05 V from that of the stack with no layer, for an unknown cause. So the zero of these shifts is unsure by about that much, and those from the blank were mostly more negative than the measured ones. This layer's mean shift is negative from the blank and positive from the stack with no layer, so the calculation doesn't show which way it moves a threshold.", "threshold_shift_of_all_cells_V": {"mean": -0.118, "standard_error": 0.078, "cells": 128, "mean_from_the_stack_with_no_layer": 0.147}, "r2SCAN": {"vacuum_step_hafnia_less_silica_eV": -0.656, "slab_gap_eV": 1.82, "highest_filled_state_shares": {"O": 0.95, "Si": 0.0, "Hf": 0.05, "Yb": 0.0, "Mo": 0.0}, "lowest_empty_state_shares": {"O": 0.25, "Si": 0.02, "Hf": 0.0, "Yb": 0.0, "Mo": 0.73}, "threshold_shift_V": -0.709, "largest_force_left_eV_per_angstrom": 0.107, "dopants": {"Mo": {"effective_coordination_number": 3.9, "oxygen_bond_angstrom": 1.785, "share_of_its_oxygens_on_Si": 0.38, "share_of_its_oxygens_on_Hf": 0.19}, "Yb": {"effective_coordination_number": 4.3, "oxygen_bond_angstrom": 2.136, "share_of_its_oxygens_on_Si": 0.56, "share_of_its_oxygens_on_Hf": 0.22}}, "Si_O_Si_bridges": 39, "oxygens_on_one_Si": 18, "O_O_bonds": 0}, "structure_from_the_learned_potentials": {"cell_angstrom": [10.5, 10.5, 30.0], "elements": "O O O O O Si Si O Si Si Si Si O O O O O O Si O O O Si O Si Si O Si Si O O O O O O Si O O O O Si O O O O Si Si Si O O O Si Si Si O O O O O O O Si O O O Si O O Si Si O O Hf O O O Hf Hf O O O O Hf O O Hf O O Hf O Hf O O O Hf O O O O O Hf Hf O O O O O O O Hf O O O O O O O Hf Hf Hf Hf O O O O O Hf O O Hf Hf O O Hf Hf O O Hf Hf O Hf Hf O O O O O Yb O O Yb O Yb O O O O O O Mo Mo Yb O O O Mo O O O Mo", "tags": "00011101110100101100001110110011101000110001010010101100001001111000111112211211212111211122221112222112222221121112112221112222221211211211122111111111111111111111111111", "positions_angstrom": [[0.65, 7.372, 8.717], [7.923, 1.244, 8.945], [8.606, 9.774, 5.932], [0.366, 2.019, 12.031], [3.077, 0.706, 10.939], [6.611, 6.391, 9.965], [7.054, 9.508, 6.375], [5.685, 5.079, 9.841], [8.273, 2.793, 9.306], [5.851, 3.917, 10.973], [3.577, 5.791, 7.307], [5.146, 0.895, 14.301], [9.646, 9.429, 8.24], [1.666, 3.479, 5.38], [9.557, 7.087, 13.023], [0.365, 2.667, 7.478], [9.786, 2.936, 9.846], [3.36, 6.264, 11.06], [6.63, 6.561, 7.11], [2.725, 1.775, 7.002], [2.504, 6.864, 6.708], [7.392, 6.573, 8.555], [7.384, 7.326, 15.845], [9.212, 10.354, 12.649], [5.04, 3.366, 16.36], [6.426, 0.661, 8.683], [5.589, 0.497, 10.074], [0.062, 0.668, 12.941], [10.016, 9.482, 6.672], [9.395, 3.806, 5.608], [7.278, 3.222, 10.527], [7.739, 6.094, 11.129], [3.966, 10.416, 14.762], [0.58, 0.2, 6.489], [1.532, 6.478, 19.24], [1.262, 1.297, 7.492], [8.175, 3.65, 7.921], [7.003, 2.709, 5.681], [5.005, 1.155, 12.661], [0.857, 6.316, 10.862], [0.353, 3.848, 6.332], [1.536, 0.612, 8.92], [5.041, 6.431, 7.399], [4.652, 2.85, 10.714], [3.737, 4.37, 6.562], [4.08, 7.754, 10.967], [5.783, 1.675, 5.991], [3.136, 2.977, 5.996], [10.284, 1.321, 14.467], [4.432, 2.27, 5.264], [4.201, 8.092, 12.552], [7.929, 3.869, 6.334], [2.187, 5.484, 10.231], [2.212, 10.151, 10.08], [6.676, 9.743, 7.948], [6.801, 7.912, 6.205], [5.627, 1.62, 7.625], [6.175, 0.134, 5.549], [5.616, 7.606, 10.399], [0.434, 5.36, 6.948], [0.163, 8.031, 6.255], [10.334, 8.584, 9.446], [0.82, 9.388, 10.452], [5.049, 2.29, 15.155], [3.259, 8.838, 10.04], [0.928, 6.899, 7.161], [2.892, 5.455, 8.739], [7.207, 5.324, 6.223], [4.585, 1.287, 11.119], [0.211, 3.313, 11.106], [1.652, 3.977, 10.623], [4.829, 4.853, 15.587], [1.554, 10.393, 20.598], [1.542, 0.171, 22.724], [10.286, 8.276, 24.734], [6.715, 9.341, 20.76], [3.267, 7.823, 19.44], [3.289, 1.587, 23.207], [9.259, 7.877, 10.412], [10.309, 9.29, 20.915], [6.791, 0.218, 24.678], [3.342, 6.945, 17.288], [10.287, 6.836, 23.21], [3.305, 6.559, 21.1], [9.977, 4.221, 14.924], [8.548, 5.122, 20.556], [5.038, 7.95, 22.92], [3.299, 9.3, 20.898], [10.328, 7.796, 19.509], [1.455, 3.736, 19.083], [5.039, 9.424, 24.309], [8.55, 5.422, 22.724], [3.288, 0.218, 24.68], [8.535, 7.948, 22.922], [3.139, 2.517, 19.182], [6.806, 1.344, 21.007], [6.317, 3.192, 17.321], [6.785, 8.276, 24.737], [5.038, 2.702, 22.917], [6.79, 5.467, 24.679], [5.039, 4.173, 24.307], [10.317, 2.492, 19.35], [10.328, 7.43, 17.341], [10.291, 5.467, 24.684], [3.289, 5.468, 24.682], [3.289, 8.278, 24.734], [8.55, 0.17, 22.724], [1.541, 5.42, 22.725], [10.291, 0.216, 24.682], [6.661, 7.925, 19.21], [1.56, 8.951, 19.087], [8.539, 2.699, 22.922], [3.251, 1.354, 21.011], [10.257, 6.517, 21.11], [5.04, 6.524, 19.149], [1.538, 7.949, 22.923], [6.661, 4.038, 20.377], [1.548, 5.094, 20.613], [3.287, 6.838, 23.209], [6.786, 6.838, 23.21], [1.539, 9.423, 24.309], [8.814, 6.29, 18.979], [5.017, 1.54, 19.086], [8.554, 1.213, 19.052], [5.043, 0.175, 22.724], [10.29, 3.026, 24.731], [8.539, 9.422, 24.309], [6.787, 3.028, 24.733], [1.541, 2.699, 22.92], [1.541, 4.172, 24.309], [8.514, 10.358, 20.597], [3.291, 3.027, 24.733], [6.881, 6.567, 21.001], [5.096, 5.309, 20.671], [6.788, 1.589, 23.208], [8.687, 3.76, 18.85], [3.509, 4.053, 20.458], [8.542, 4.172, 24.308], [5.013, 0.021, 20.563], [2.019, 3.061, 15.051], [6.937, 2.463, 19.12], [10.29, 1.586, 23.207], [5.04, 5.423, 22.723], [1.554, 1.23, 19.037], [10.246, 3.984, 20.839], [5.728, 4.584, 12.427], [1.134, 8.512, 15.151], [2.766, 9.093, 13.874], [9.873, 4.517, 11.874], [4.935, 9.072, 19.035], [5.064, 6.055, 13.706], [6.595, 0.212, 14.424], [7.675, 9.317, 13.524], [10.4, 10.251, 16.981], [6.723, 7.861, 17.183], [10.307, 1.3, 21.032], [10.408, 2.796, 17.142], [3.684, 3.555, 17.324], [6.535, 7.425, 14.431], [10.265, 8.771, 16.191], [0.36, 2.809, 15.388], [9.538, 5.098, 17.208], [8.559, 8.856, 19.152], [1.35, 5.267, 16.562], [1.388, 10.286, 12.989], [9.583, 6.335, 11.515], [8.113, 5.93, 16.014], [3.083, 6.472, 14.671], [8.572, 8.547, 15.36], [3.022, 5.609, 16.255]]}, "structure_after_r2SCAN": {"cell_angstrom": [10.5, 10.5, 30.0], "elements": "O O O O O Si Si O Si Si Si Si O O O O O O Si O O O Si O Si Si O Si Si O O O O O O Si O O O O Si O O O O Si Si Si O O O Si Si Si O O O O O O O Si O O O Si O O Si Si O O Hf O O O Hf Hf O O O O Hf O O Hf O O Hf O Hf O O O Hf O O O O O Hf Hf O O O O O O O Hf O O O O O O O Hf Hf Hf Hf O O O O O Hf O O Hf Hf O O Hf Hf O O Hf Hf O Hf Hf O O O O O Yb O O Yb O Yb O O O O O O Mo Mo Yb O O O Mo O O O Mo", "tags": "00011101110100101100001110110011101000110001010010101100001001111000111112211211212111211122221112222112222221121112112221112222221211211211122111111111111111111111111111", "positions_angstrom": [[0.65, 7.372, 8.717], [7.923, 1.244, 8.945], [8.606, 9.774, 5.932], [0.529, 2.049, 12.005], [3.124, 0.816, 10.816], [6.625, 6.404, 9.966], [7.054, 9.508, 6.375], [5.712, 5.088, 9.829], [8.306, 2.786, 9.301], [5.908, 3.932, 10.961], [3.577, 5.791, 7.307], [5.34, 0.875, 14.262], [9.646, 9.429, 8.24], [1.666, 3.479, 5.38], [9.585, 7.117, 13.042], [0.365, 2.667, 7.478], [9.82, 2.899, 9.848], [3.377, 6.311, 11.044], [6.63, 6.561, 7.11], [2.725, 1.775, 7.002], [2.504, 6.864, 6.708], [7.392, 6.573, 8.555], [7.632, 7.388, 15.775], [9.567, 10.399, 12.841], [5.384, 3.41, 16.277], [6.426, 0.661, 8.683], [5.635, 0.501, 10.092], [0.446, 0.702, 12.955], [10.016, 9.482, 6.672], [9.395, 3.806, 5.608], [7.335, 3.248, 10.518], [7.754, 6.139, 11.135], [4.212, 10.38, 14.819], [0.58, 0.2, 6.489], [1.843, 6.565, 19.167], [1.262, 1.297, 7.492], [8.175, 3.65, 7.921], [7.003, 2.709, 5.681], [4.978, 1.173, 12.663], [0.872, 6.346, 10.874], [0.353, 3.848, 6.332], [1.536, 0.612, 8.92], [5.041, 6.431, 7.399], [4.716, 2.874, 10.691], [3.737, 4.37, 6.562], [4.129, 7.777, 10.968], [5.783, 1.675, 5.991], [3.136, 2.977, 5.996], [10.989, 1.372, 14.49], [4.432, 2.27, 5.264], [4.368, 8.066, 12.546], [7.929, 3.869, 6.334], [2.205, 5.523, 10.234], [2.223, 10.188, 10.116], [6.676, 9.743, 7.948], [6.801, 7.912, 6.205], [5.627, 1.62, 7.625], [6.175, 0.134, 5.549], [5.634, 7.634, 10.33], [0.434, 5.36, 6.948], [0.163, 8.031, 6.255], [10.345, 8.595, 9.451], [0.828, 9.406, 10.442], [5.331, 2.241, 15.162], [3.278, 8.88, 10.102], [0.928, 6.899, 7.161], [2.892, 5.455, 8.739], [7.207, 5.324, 6.223], [4.622, 1.322, 11.11], [0.258, 3.324, 11.085], [1.672, 4.016, 10.596], [5.178, 4.858, 15.494], [1.885, 10.458, 20.488], [1.879, 0.24, 22.598], [10.624, 8.345, 24.608], [7.04, 9.436, 20.655], [3.603, 7.895, 19.339], [3.626, 1.657, 23.082], [9.274, 7.916, 10.439], [10.642, 9.374, 20.796], [7.128, 0.287, 24.553], [3.658, 6.732, 17.269], [10.624, 6.905, 23.085], [3.641, 6.634, 20.985], [10.251, 4.198, 14.788], [8.88, 5.198, 20.463], [5.375, 8.02, 22.795], [3.632, 9.378, 20.777], [10.658, 7.878, 19.418], [1.812, 3.793, 19.027], [5.376, 9.493, 24.183], [8.887, 5.491, 22.599], [3.626, 0.288, 24.555], [8.873, 8.017, 22.797], [3.48, 2.578, 19.132], [7.143, 1.427, 20.895], [6.657, 3.259, 17.245], [7.122, 8.346, 24.611], [5.375, 2.771, 22.791], [7.127, 5.536, 24.554], [5.376, 4.243, 24.182], [10.663, 2.571, 19.27], [10.608, 7.528, 17.263], [10.629, 5.536, 24.558], [3.626, 5.538, 24.556], [3.627, 8.347, 24.609], [8.887, 0.24, 22.599], [1.878, 5.49, 22.599], [10.628, 0.285, 24.556], [6.981, 8.007, 19.143], [1.895, 9.02, 18.987], [8.876, 2.768, 22.796], [3.583, 1.429, 20.908], [10.573, 6.596, 21.002], [5.382, 6.627, 19.078], [1.875, 8.018, 22.798], [6.993, 4.132, 20.256], [1.884, 5.174, 20.513], [3.624, 6.908, 23.084], [7.123, 6.907, 23.085], [1.876, 9.493, 24.184], [9.138, 6.367, 18.888], [5.352, 1.63, 19.005], [8.895, 1.301, 18.976], [5.381, 0.244, 22.598], [10.628, 3.096, 24.606], [8.876, 9.492, 24.184], [7.124, 3.097, 24.608], [1.879, 2.768, 22.794], [1.878, 4.242, 24.183], [8.848, 10.435, 20.49], [3.628, 3.096, 24.608], [7.221, 6.645, 20.899], [5.433, 5.389, 20.571], [7.125, 1.658, 23.083], [9.023, 3.827, 18.759], [3.867, 4.14, 20.349], [8.879, 4.242, 24.183], [5.344, 0.09, 20.449], [2.462, 3.488, 15.024], [7.276, 2.54, 19.04], [10.627, 1.655, 23.082], [5.377, 5.493, 22.597], [1.896, 1.303, 18.951], [10.576, 4.07, 20.727], [5.819, 4.595, 12.407], [1.271, 8.638, 15.016], [3.007, 9.084, 13.882], [9.897, 4.524, 11.843], [5.26, 9.158, 18.933], [5.269, 6.078, 13.713], [6.793, 0.193, 14.179], [7.952, 9.277, 13.41], [10.627, 10.354, 16.944], [6.997, 7.894, 17.132], [10.649, 1.376, 20.925], [10.809, 2.864, 17.062], [4.008, 3.626, 17.24], [6.759, 7.475, 14.383], [10.459, 8.884, 16.144], [0.817, 2.97, 15.344], [9.797, 5.189, 17.152], [8.88, 8.931, 19.067], [1.512, 5.311, 16.597], [1.755, 10.294, 12.787], [9.602, 6.348, 11.531], [8.434, 6.025, 15.896], [3.295, 6.387, 14.646], [8.759, 8.66, 15.333], [3.218, 5.45, 16.209]]}, "run_times": ["melt and quench of 2 cells with the learned potential PET-MAD, 64 runs (170 atoms): 2,215 to 4,688 s each on 4 vCPUs (AMD EPYC, Intel Xeon).", "r²SCAN relaxation in VASP, 128 runs (170 atoms): 1,305 to 7,396 s each on 16 vCPUs (AMD EPYC, Intel Xeon).", "HSE06 single point in VASP, 4 runs (170 atoms): 1,923 to 3,424 s each on 16 vCPUs (AMD EPYC, Intel Xeon)."]}